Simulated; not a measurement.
{"formula": "C5H9Cl2O3V", "space_group": "C2/c", "property": "relaxed structure and formation energy", "method": {"name": "r²SCAN+rVV10", "program": "dft", "known_error": "On molecular and organic crystals with hydrogen in our tests, none with a Hubbard U, it put 14 formation energies 0.1 eV per atom below their measured enthalpies, and made volumes 5% too small, on average. Its competing phases and elements may have used any of our builds. Put on one zero, their energies agreed within 0.13 meV per atom in nine of ten, but about one magnetic run in fifty ended in another state."}, "notes": ["The hull is built from a list of measured and predicted phases of these elements, in the same method. Most of those were relaxed by a learned potential and then loosely by DFT, which in a few left the potential's cell as it was.", "In our tests the cohesive energies of 22 transition metals missed by 0.4 eV per atom on average, and a compound carries its elements' errors in proportion.", "The formation energy leaves out zero-point energy, which matters with so much hydrogen.", "The cohesive energy is relative to free atoms, and not to free molecules.", "An organic compound can lie far above the hull and still keep, since its bonds change only over high barriers.", "The groups are judged by their atoms' distances, and leave out bonds to metals.", "A label such as H1 counts that element's sites, in the structure's order.", "The formation energy is relative to bcc V, H₂ molecules, graphite, O₂ molecules and Cl₂ molecules.", "Our list of phases has no other structure of this formula, so none was compared.", "In a crystal of molecules, the gap in r²SCAN+rVV10 was typically 35 to 45% narrower than by G₀W₀ in our tests."], "values": {"formation_energy_eV_per_atom": -0.656, "energy_above_hull_meV_per_atom": 169, "cohesive_energy_eV_per_atom": 4.44, "band_gap_eV": 2.15, "gap_is_direct": true, "least_direct_gap_eV": 2.15, "density_g_per_cm3": 1.93, "volume_Å3_per_atom": 10.27, "magnetic_order": "none", "covalent_groups_of_non_metals_per_formula_unit": {"C5H9O2": 1}, "dimensions_of_bonding": 0, "is_polar": false, "nearest_neighbours_Å": {"H–C": 1.09, "C–O": 1.41, "V–O": 1.58, "V–Cl": 2.23}, "neighbours": {"V": "3 O (1 at 1.58, 1 at 1.77 and 1 at 2.28 Å, the nearest two 100° apart) and 3 Cl (1 at 2.23 and 2 at 2.44 Å) [VO₃Cl₃ octahedron, uneven bonds, angles 78 to 102°]", "H1, H2, H3, H4, H5, H6, H7, H8 and H9": "1 C at 1.09 to 1.10 Å", "C1 and C5": "2 H at 1.09 to 1.10 Å (110° apart), 1 O at 1.41 to 1.46 Å and 1 C at 1.51 to 1.52 Å (O–C–C 105 to 110°)", "C2": "1 H at 1.09 Å, 1 O at 1.46 Å and 2 C at 1.52 Å", "C3 and C4": "2 H at 1.09 Å (108° apart) and 2 C at 1.51 to 1.53 Å (C–C–C 102 to 103°)", "O1": "2 C at 1.46 Å (109° apart) and 1 V at 2.28 Å", "O2": "1 V at 1.58 Å", "O3": "1 C at 1.41 Å and 1 V at 1.77 Å (C–O–V 124°)", "Cl1": "2 V at 2.44 Å (101° apart)", "Cl2": "1 V at 2.23 Å"}, "shortest_distances_of_other_pairs_Å": {"V–V": 3.77}, "lowest_mixture_of_other_formulas": [{"formula": "VCl3·6H2O", "space_group": "P2_1/c", "share_of_atoms": 0.443, "formation_energy_eV_per_atom": -1.228, "structure_is_from": "the Materials Project"}, {"formula": "CH4", "space_group": "I-43m", "share_of_atoms": 0.26, "formation_energy_eV_per_atom": -0.258, "structure_is_from": "the Materials Project"}, {"formula": "C", "share_of_atoms": 0.198}, {"formula": "VCl3", "space_group": "C2/m", "share_of_atoms": 0.053, "formation_energy_eV_per_atom": -1.696, "structure_is_by_analogy": true}, {"formula": "V4O7", "space_group": "P-1", "share_of_atoms": 0.046, "formation_energy_eV_per_atom": -2.725, "structure_is_from": "the Materials Project"}], "energy_above_that_mixture_meV_per_atom": 169}, "structure": {"cell": {"a": 19.335, "b": 7.386, "c": 12.89, "beta": 116.78}, "sites": [["V", "8f", 0.1089, 0.0039, 0.0817], ["H", "8f", 0.0196, 0.4923, 0.1127], ["H", "8f", 0.071, 0.1459, 0.3057], ["H", "8f", 0.0891, 0.4508, 0.0602], ["H", "8f", 0.0808, 0.4611, 0.3519], ["H", "8f", 0.131, 0.3347, 0.7525], ["H", "8f", 0.1959, 0.5008, 0.7503], ["H", "8f", 0.1807, 0.4133, 0.4227], ["H", "8f", 0.2042, 0.0439, 0.4013], ["H", "8f", 0.2316, 0.1954, 0.3176], ["C", "8f", 0.0772, 0.4388, 0.1348], ["C", "8f", 0.1122, 0.2218, 0.2865], ["C", "8f", 0.1387, 0.4793, 0.7454], ["C", "8f", 0.1294, 0.4108, 0.3387], ["C", "8f", 0.1847, 0.1101, 0.3168], ["O", "8f", 0.0773, 0.2471, 0.1609], ["O", "8f", 0.1248, 0.1797, 0.534], ["O", "8f", 0.1694, 0.0256, 0.7318], ["Cl", "8f", 0.0037, 0.117, 0.9024], ["Cl", "8f", 0.1843, 0.1955, 0.0455]], "relaxed_in": "r²SCAN+rVV10", "before_relaxation": {"source": "a measured one from the Crystallography Open Database", "space_group": "C2/c", "cell": {"a": 19.849, "b": 7.388, "c": 13.387, "beta": 118.16}, "sites": [["V", "8f", 0.1071, 0.0021, 0.0785], ["H", "8f", 0.0238, 0.4736, 0.1214], ["H", "8f", 0.0823, 0.1374, 0.3042], ["H", "8f", 0.0858, 0.4592, 0.0761], ["H", "8f", 0.097, 0.4281, 0.3611], ["H", "8f", 0.121, 0.3626, 0.7577], ["H", "8f", 0.1857, 0.4858, 0.7509], ["H", "8f", 0.1868, 0.3911, 0.4072], ["H", "8f", 0.206, 0.0308, 0.3836], ["H", "8f", 0.2298, 0.1726, 0.3151], ["C", "8f", 0.0756, 0.4299, 0.1398], ["C", "8f", 0.1178, 0.205, 0.284], ["C", "8f", 0.1351, 0.4877, 0.7487], ["C", "8f", 0.136, 0.3904, 0.3391], ["C", "8f", 0.1882, 0.0925, 0.3098], ["O", "8f", 0.0826, 0.237, 0.1628], ["O", "8f", 0.12, 0.1796, 0.5278], ["O", "8f", 0.1711, 0.0388, 0.723], ["Cl", "8f", 0.0012, 0.1204, 0.9055], ["Cl", "8f", 0.1806, 0.1918, 0.0409]]}}, "measured": ["Measured at 173 K: a = 19.849 Å, b = 7.388 Å, c = 13.387 Å and β = 118.16° (Rosenthal et al., Dalton transactions, 2005; COD 7008668). The relaxed volume is 5.0% smaller. In the measured cell, the relaxed fractional coordinates put every atom but H within 0.20 Å of its measured place, and every H within 0.38 Å. A measured place of H is often rough, above all where it was found with X-rays, which hardly see H and put it too near the atom that it is bonded to."], "notes_on_the_results": {"notes": ["DFT reaches this structure both by itself and after a learned potential has taken the relaxation's first steps. No distortion of lower symmetry was looked for, except any that an order of spins or orbitals brings, so the crystal may be unstable against one.", "Its volume ends 5% smaller than in the measured structure from which it began. The calculation leaves out thermal and zero-point expansion.", "Through its 3 O and 3 Cl, V shares an edge with 1 V. That count leaves out C.", "The strongest bonds, judged by their lengths, form separate V₂H₁₈C₁₀O₆Cl₄ groups, and the shortest contact between those is H–H at 2.20 Å. Between atoms other than H it is C–O at 3.08 Å.", "No moments survive from a start with parallel spins.", "The band gap is direct, at Γ."]}, "run_times": {"relaxation_and_ground_state": ["The learned potential PET-OMat, first guess at the structure, which DFT may not use (80 atoms): 25 s on 4 vCPUs (AMD EPYC).", "r²SCAN+rVV10 single point, 2 runs (80 atoms, 12 k-points, spin-polarised): 11 to 34 s each on 16 vCPUs.", "r²SCAN+rVV10 relaxation, 5 runs (80 atoms): from 13 s (12 k-points, 2 steps) to 41 s (12 k-points, 8 steps) on 16 vCPUs (Intel Xeon), summing to 2.6 min.", "r²SCAN+rVV10 single point with band energies, 2 runs (80 atoms, 12 k-points): 10 s (bands at 5 k-points) and 21 s (bands at 50 k-points) on 16 vCPUs.", "Together these used 64 vCPU-minutes."]}}